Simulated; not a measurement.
{"formula": "YSc2B6", "space_group": "P6/mmm", "property": "relaxed structure and formation energy", "method": {"name": "r²SCAN", "program": "dft", "known_error": "On alloys and other crystals with few anions or none in our tests, it missed measured formation enthalpies by 0.05 eV per atom and volumes by 1.5% on average. Its competing phases and elements may have used any of our builds. Put on one zero, their energies agreed within 0.13 meV per atom in nine of ten, but about one magnetic run in fifty ended in another state."}, "notes": ["A learned potential took the relaxation's first steps, and DFT finished it. No distortion of lower symmetry was looked for, except any that an order of spins or orbitals brings, so the crystal may be unstable against one.", "The hull is built from a list of measured and predicted phases of these elements, in the same method. Most of those were relaxed by a learned potential and then loosely by DFT, which in a few left the potential's cell as it was.", "In our tests the cohesive energies of 22 transition metals missed by 0.4 eV per atom on average, and a compound carries its elements' errors in proportion.", "The states at the Fermi level are averaged over about 0.1 eV.", "Our list of phases has no other structure of this formula, so none was compared."], "structure": {"cell": {"a": 5.542, "c": 3.65}, "sites": [["Y", "1a", 0, 0, 0], ["Sc", "2c", "1/3", "2/3", 0], ["B", "6k", 0.3391, 0, 0.5]], "relaxed_in": "r²SCAN", "before_relaxation": {"source": "a calculated one from the Alexandria database", "space_group": "P6/mmm", "cell": {"a": 5.533, "c": 3.665}, "sites": [["Y", "1a", 0, 0, 0], ["Sc", "2c", "1/3", "2/3", 0], ["B", "6k", 0.3389, 0, 0.5]]}}, "values": {"formation_energy_eV_per_atom": -0.78, "energy_above_hull_meV_per_atom": 31, "cohesive_energy_eV_per_atom": 6.26, "band_gap_eV": 0.0, "states_at_fermi_level_per_eV_per_atom": 0.29, "unenhanced_sommerfeld_coefficient_mJ_per_K2_per_mol_of_atoms": 0.69, "density_g_per_cm3": 4.17, "volume_Å3_per_atom": 10.79, "magnetic_order": "none", "dimensions_of_bonding": 3, "is_polar": false, "nearest_neighbours_Å": {"B–B": 1.78, "Sc–B": 2.59, "Y–B": 2.62}, "neighbours": {"Y": "12 B at 2.62 Å, 6 Sc at 3.20 Å and 2 Y at 3.65 Å", "Sc": "12 B at 2.59 Å, 3 Y at 3.20 Å and 5 Sc (3 at 3.20 and 2 at 3.65 Å)", "B": "3 B (1 at 1.78 and 2 at 1.88 Å), 4 Sc at 2.59 Å and 2 Y at 2.62 Å"}, "lowest_mixture_of_other_formulas": [{"formula": "ScB2", "space_group": "P6/mmm", "share_of_atoms": 0.667, "formation_energy_eV_per_atom": -0.903, "structure_is_from": "the Materials Project"}, {"formula": "YB2", "space_group": "P6/mmm", "share_of_atoms": 0.333, "formation_energy_eV_per_atom": -0.629, "structure_is_from": "the Materials Project"}], "energy_above_that_mixture_meV_per_atom": 31}, "notes_on_the_results": {"notes": ["The formation energy is relative to hcp Y (ferromagnetic in r²SCAN, unlike the real metal; the moments lower that metal by about 40 meV per Y atom), hcp Sc (ferromagnetic in r²SCAN, unlike the real metal; the moments lower that metal by about 40 meV per Sc atom) and α-rhombohedral B.", "The relaxed crystal is itself among the listed phases, one from Alexandria.", "No lower state came from starting with parallel or opposed spins."]}, "run_times": {"relaxation_and_ground_state": ["The learned potential PET-MAD, first guess at the structure, which DFT may not use (9 atoms): 10 s on 4 vCPUs (AMD EPYC).", "r²SCAN single point, 10 runs: from 4 s (9 atoms, 480 k-points, light settings) to 14 s (18 atoms, 245 k-points, spin-polarised, light settings) on 4 vCPUs (AMD EPYC), summing to 79 s.", "r²SCAN single point, 2 runs (18 atoms, 240 k-points, spin-polarised, light settings): 9 to 16 s each on 16 vCPUs (AMD EPYC).", "r²SCAN relaxation (9 atoms, 490 k-points, 7 steps): 14 s on 4 vCPUs (AMD EPYC).", "r²SCAN single point with band energies (9 atoms, 539 k-points, bands at 190 k-points): 8 s on 4 vCPUs (AMD EPYC).", "Together these used 14 vCPU-minutes."]}}